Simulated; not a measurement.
{"formula": "KPF6", "space_group": "R-3", "property": "Seebeck coefficient against doping and temperature", "of": {"carriers": "electrons"}, "method": {"name": "Boltzmann equation at a constant relaxation time, on HSE06's bands with spin–orbit coupling, as our own script fitted them to its levels and r²SCAN's", "program": "The DFT code and BoltzTraP2 26.3.1", "known_error": "In our only tests with gaps over 1 eV in r²SCAN, on three oxides and TiCoSb, whose gaps reach 2.2 eV, it fell short of all 14 measured coefficients, typically by a third."}, "notes": ["BoltzTraP2 interpolated the bands from 109 k-points that symmetry leaves distinct, and misses further points near the edges by about 1 meV.", "Each mass is that of one parabolic band with as many electrons and the same conductivity or Seebeck coefficient.", "The values without an axis are for grains of all orientations side by side.", "While one sign of carrier conducts, the coefficient depends on how the relaxation time changes with energy, and not on its length. The second set of values has scattering in proportion to the density of states, which in doped crystals missed measurements by more, nearly always falling short, and sometimes had the wrong sign.", "The highest power factor is sought among the dopings of 10¹⁷ to 10²¹ per cm³ that give the coefficient the carriers' own sign, and leave the Fermi level within 0.5 eV of the gap.", "Doping only moves the Fermi level in the static crystal's bands, which is crude at 10²¹ per cm³. Phonon drag and polarons are left out, and whether the crystal can be so doped or so heated isn't calculated.", "The remaining notes are on the crystal's structure and ground state.", "The gap of a halide in r²SCAN is typically 25 to 35% too narrow, by our tests."], "caution": "Some of these results are doubtful; see the notes after them.", "structure": {"cell": {"a": 7.142, "c": 7.031}, "sites": [["K", "3a", 0, 0, 0], ["P", "3b", 0, 0, 0.5], ["F", "18f", 0.0707, 0.2092, 0.6337]], "relaxed_in": "r²SCAN", "starting_structure": "a calculated one from the Materials Project"}, "values": {"net_doping_per_cm3": [1e+18, 1e+19, 1e+20, 1e+21], "seebeck_coefficient_microvolt_per_K": {"300 K": [-425, -233, -80, null], "600 K": [-515, -319, -140, null], "900 K": [-568, -371, -184, null]}, "seebeck_coefficient_with_scattering_by_density_of_states_microvolt_per_K": {"300 K": [-376, -189, -54, null], "600 K": [-468, -273, -104, null], "900 K": [-520, -324, -142, null]}, "seebeck_coefficient_by_axis_microvolt_per_K": {"a": {"300 K": [-425, -233, -80, null], "600 K": [-515, -319, -140, null], "900 K": [-568, -371, -184, null]}, "c": {"300 K": [-425, -233, -80, null], "600 K": [-516, -319, -140, null], "900 K": [-569, -371, -184, null]}}, "conductivity_over_relaxation_time_1e18_per_ohm_m_s": {"300 K": [0.047, 0.47, 4.6, null], "600 K": [0.046, 0.46, 4.6, null], "900 K": [0.046, 0.46, 4.5, null]}, "conductivity_over_relaxation_time_by_axis_1e18_per_ohm_m_s": {"a": {"300 K": [0.048, 0.48, 4.7, null], "600 K": [0.047, 0.47, 4.6, null], "900 K": [0.046, 0.46, 4.5, null]}, "c": {"300 K": [0.046, 0.46, 4.5, null], "600 K": [0.046, 0.46, 4.5, null], "900 K": [0.045, 0.45, 4.4, null]}}, "fermi_level_above_the_conduction_band_bottom_eV": {"300 K": [-0.06, 0.0, 0.13, null], "600 K": [-0.18, -0.06, 0.11, null], "900 K": [-0.32, -0.14, 0.08, null]}, "conductivity_mass_in_electron_masses": {"300 K": [0.6, 0.6, 0.61, null], "600 K": [0.61, 0.61, 0.62, null], "900 K": [0.62, 0.62, 0.63, null]}, "seebeck_mass_in_electron_masses": {"300 K": [0.59, 0.59, 0.6, null], "600 K": [0.59, 0.59, 0.6, null], "900 K": [0.6, 0.6, 0.6, null]}, "highest_power_factor_over_relaxation_time_1e10_W_per_m_K2_s": {"300 K": 3.2, "600 K": 9.0, "900 K": 16}, "doping_at_that_power_factor_per_cm3": {"300 K": 4e+19, "600 K": 1e+20, "900 K": 2e+20}, "seebeck_coefficient_at_that_power_factor_microvolt_per_K": {"300 K": -129, "600 K": -133, "900 K": -135}, "gap_of_these_bands_eV": 10.07}, "ground_state": {"method": "r²SCAN", "program": "dft", "energy_above_hull_meV_per_atom": 0, "magnetic_order": "none"}, "notes_on_the_results": {"notes": ["The bands are r²SCAN's, corrected by a fit to HSE06's own levels at 60 k-points. Near the edges the fit misses a point that is left out of it by about 1 meV, on average.", "The bands have a gap of 10.07 eV, against a gap of 8.61 eV in r²SCAN with spin–orbit coupling.", "Within 0.3 eV of their bottom, the conduction bands have minima at Γ (one valley).", "A null Seebeck coefficient at one doping is where the Fermi level would lie over 0.5 eV beyond the gap, which wasn't calculated."]}, "run_times": {"this_property": ["r²SCAN+SOC single point with band energies, 2 runs (8 atoms, 100 k-points): 11 s (bands at 78 k-points) and 16 s (bands at 52 k-points) on 16 vCPUs (Intel Xeon).", "r²SCAN+SOC single point with band energies, 2 runs (8 atoms, 100 k-points): 14 s (bands at 3 k-points) and 17 s (bands at 12 k-points) on 4 vCPUs (Intel Xeon).", "Gaussian-process model of a hybrid's correction to the bands, 3 runs: 1 to 2 s each on 4 vCPUs (AMD EPYC), summing to 5 s.", "HSE06+SOC single point with band energies, 2 runs (8 atoms, 54 k-points, light settings): 76 s (bands at 28 k-points) and 97 s (bands at 20 k-points) on 16 vCPUs (Intel Xeon).", "BoltzTraP2, band interpolation and Boltzmann transport (8 atoms, 7 bands, 109 irreducible k-points): 8 s on 4 vCPUs (AMD EPYC).", "BoltzTraP2, band interpolation and search for valleys (8 atoms, 7 bands, 109 irreducible k-points): 4 s on 4 vCPUs (AMD EPYC).", "Together these used 57 vCPU-minutes."]}}